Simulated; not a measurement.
{"material": "amorphous Fe₇₄B₁₈Co₅Nb₂Cu₁", "nominal_atomic_percent": {"B": 18.0, "Co": 5.0, "Cu": 1.0, "Fe": 74.0, "Nb": 2.0}, "how_its_cells_were_made": "The learned potential PET-OMat-S 1.0 cooled 4 melts of about 100 atoms (starting temperature 2300 to 2500 K) at 63 to 68 K/ps, with its pressure corrected to DFT's, to 45% of their starting temperature, and then to 300 K in a few ps. VASP, in r²SCAN at one k-point, with collinear spin from a ferromagnetic start, then relaxed each glass's atoms and volume at 0 K. So fast a quench leaves more disorder than a real glass has, and the composition may really crystallise or unmix.", "cell": "Number 3 of 4. One cell's values scatter about the glass's.", "atoms_in_the_cell": {"B": 18, "Co": 5, "Cu": 1, "Fe": 74, "Nb": 2}, "structure": {"method": "A learned potential's quench, relaxed in r²SCAN by VASP.", "cubic_cell_side_angstrom": 10.257, "positions_angstrom": {"B": [[0.64, 7.71, 1.87], [5.76, 3.77, 5.72], [10.1, 5.79, 7.36], [9.79, 0.62, 1.64], [6.46, 4.14, 1.89], [4.62, 9.22, 2.03], [6.93, 5.24, 9.04], [1.0, 8.95, 8.62], [5.5, 5.27, 4.55], [8.41, 0.65, 6.54], [9.33, 3.0, 9.83], [2.52, 1.63, 0.14], [2.37, 5.62, 4.13], [0.35, 4.66, 2.13], [8.34, 6.26, 3.81], [5.97, 7.68, 7.0], [0.26, 3.07, 5.2], [2.95, 6.15, 5.76]], "Co": [[1.78, 7.61, 4.64], [1.25, 1.05, 4.53], [9.23, 4.15, 6.48], [6.28, 1.96, 9.23], [7.73, 2.52, 5.53]], "Cu": [[9.74, 9.62, 5.51]], "Fe": [[5.83, 5.51, 0.62], [7.78, 6.33, 7.39], [8.59, 7.62, 2.02], [1.87, 7.52, 10.11], [8.24, 8.35, 4.2], [6.08, 8.64, 3.21], [8.53, 2.17, 8.11], [3.72, 6.72, 8.65], [7.48, 0.39, 4.63], [4.25, 4.73, 2.65], [10.01, 9.05, 0.43], [7.43, 4.93, 5.24], [4.22, 7.04, 1.53], [7.4, 3.65, 0.05], [8.01, 9.98, 2.15], [9.6, 10.17, 8.21], [4.93, 2.86, 1.01], [0.47, 1.6, 10.09], [0.66, 4.15, 0.14], [3.99, 0.34, 6.79], [5.98, 7.1, 8.98], [6.57, 7.06, 5.2], [2.04, 5.98, 2.08], [6.48, 0.97, 7.13], [5.14, 1.73, 5.19], [7.8, 8.83, 6.91], [6.01, 0.3, 0.64], [1.5, 7.28, 7.1], [3.9, 7.98, 6.31], [3.0, 9.02, 8.26], [5.17, 5.67, 6.68], [9.42, 6.76, 5.63], [6.92, 3.86, 7.52], [9.69, 7.56, 8.53], [0.63, 3.43, 7.93], [4.18, 8.88, 0.02], [6.07, 3.35, 3.71], [2.46, 8.66, 2.15], [9.45, 1.54, 3.71], [5.56, 9.32, 8.26], [1.46, 1.02, 2.21], [7.74, 9.15, 9.55], [3.77, 4.26, 5.0], [4.73, 2.84, 7.25], [6.44, 6.16, 2.89], [0.19, 9.34, 3.12], [8.03, 6.64, 10.11], [8.44, 5.03, 1.88], [6.32, 8.11, 0.95], [8.41, 1.09, 0.08], [9.07, 4.85, 8.92], [3.56, 2.31, 3.41], [9.8, 2.79, 1.74], [3.26, 5.11, 0.19], [9.3, 4.14, 3.93], [4.13, 6.94, 4.07], [2.29, 3.22, 1.49], [4.15, 1.02, 9.16], [3.72, 0.72, 1.51], [1.7, 9.68, 6.27], [5.61, 0.79, 3.03], [5.02, 4.33, 9.02], [1.52, 3.75, 3.67], [5.72, 9.33, 5.51], [10.18, 1.57, 6.49], [1.33, 5.62, 8.78], [2.02, 9.93, 0.03], [2.72, 3.15, 9.13], [1.79, 0.95, 8.22], [7.45, 2.22, 2.16], [10.22, 6.27, 0.65], [3.02, 4.74, 7.39], [1.13, 5.05, 5.77], [0.13, 6.33, 3.42]], "Nb": [[2.44, 2.42, 6.15], [3.42, 9.9, 4.21]]}}, "density": {"method": "The volume that VASP's r²SCAN gave after the learned potential's quench.", "known_error": "Against 31 measured amorphous metals it was 3% high on average, and its root-mean-square error in a change was 9%.", "g_per_cm3": 7.5}}